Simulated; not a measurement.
{"formula": "Ti5MnAl2", "space_group": "I4/mmm", "property": "magnetic ground state among collinear orders", "method": {"name": "r²SCAN", "program": "dft", "known_error": "On metals of V to Ni other than oxides and halides in our tests, it told rightly whether a magnet has a net moment or is an antiferromagnet in 82 of 96, made strong magnets' net moments 14% too large on average, and gave moments to 13 of 22 that have no magnetic order. Its competing phases and elements may have used any of our builds. Put on one zero, their energies agreed within 0.13 meV per atom in nine of ten, but about one magnetic run in fifty ended in another state."}, "notes": ["The moments are spins alone, and a site's is that within a sphere whose radius is about 0.4 of its atom's shortest bond.", "A label such as Ti1 counts that element's sites, in the structure's order.", "The polarisation is averaged over about 0.1 eV.", "Moments that are too large can reverse the polarisation's sign, as they do in iron.", "In our tests r²SCAN made most magnetic metals' net moments too large, a few by over half. A weak moment can be several times too large, and even a large one may not be real."], "caution": "Some of these results are doubtful; see the notes after them.", "structure": {"cell": {"a": 4.521, "c": 12.359}, "sites": [["Ti", "2a", 0, 0, 0], ["Ti", "8g", 0, 0.5, 0.1184], ["Mn", "2b", 0, 0, 0.5], ["Al", "4e", 0, 0, 0.2492]], "relaxed_in": "r²SCAN", "starting_structure": "a calculated one from the Alexandria database"}, "values": {"magnetic_order": "ferrimagnetic", "kind_of_order_is_decided_in_this_method": true, "net_moment_μB_per_formula_unit": 2.06, "magnetisation_T": 0.19, "site_moments_μB": {"Ti1": 0.97, "Ti2": 0.52, "Mn": -1.95}, "spin_polarisation_at_fermi_level_percent": 23, "list_of_orders": [{"order": "the ground state's order (spins opposed in all of the Mn–Ti1 pairs at 3.20 Å, none of the Ti1–Ti1 pairs at 4.52 Å and all of the Mn–Ti1 pairs at 6.18 Å)", "energy_meV_per_magnetic_atom": 0}, {"order": "spins opposed in all of the Mn–Ti1 pairs at 3.20 Å, none of the Ti1–Ti1 pairs at 4.52 Å and none of the Mn–Ti1 pairs at 6.18 Å", "energy_meV_per_magnetic_atom": 15.9}, {"order": "spins opposed in half of the Mn–Ti1 pairs at 3.20 Å, all of the Ti1–Ti1 pairs at 4.52 Å and half of the Mn–Ti1 pairs at 6.18 Å (1.4 μB on Mn)", "energy_meV_per_magnetic_atom": 52}]}, "ground_state": {"method": "r²SCAN", "program": "dft", "energy_above_hull_meV_per_atom": 106}, "notes_on_the_results": {"notes": ["By their coarse meshes of k-points, the list's energies can be several meV off.", "This is the lowest state found from 15 collinear starts. The list's distances and energies, per Mn, are from rougher runs with fewer k-points, on the structure relaxed from parallel spins. Some spins of a parallel start turned over by themselves, so there is no relaxed parallel state to compare with. The list leaves out further states, from +61 up."]}}